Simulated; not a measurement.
{"step": "CH3CHC* → CH2CHC* + H*", "face": "Rh(111)", "about": "Part of a network of reactions for the thermal atomic layer deposition of Rh on itself. The slab was cut from the crystal at rev-vdW-DF2's lattice (a = 3.811 Å), and is 6.6 Å thick, with its lowest 50% of atoms held. In rev-vdW-DF2's tests of this slab with Cl, CO and an adatom, a finer k-mesh than the energies' moved an energy of adsorption by up to 0.01 eV (0.6%), a wider cell (where the site was the same) by 0.04 eV (2.1%), and more held layers by 0.06 eV (3.0%), where the percentages are of those energies' mean size. The clean slab has no moment in rev-vdW-DF2, but r²SCAN+rVV10 has a magnetic state that is 3 meV an atom lower, which isn't used.", "method": "Plane-wave PAW DFT in our DFT code. rev-vdW-DF2 made the structures and vibrations, from starts that learned potentials proposed, and r²SCAN+rVV10, optB88-vdW and RPBE are single points on those structures. optB88-vdW is close kin to rev-vdW-DF2, so their agreement shows little, and RPBE has no dispersion, so it binds large fragments too weakly. A star marks what is adsorbed. Each fragment is alone in its cell on a clean face, where a film that grows is crowded and rough. Energies are electronic, with no zero-point energy unless they say so. The slab is Rh64, with its lowest 32 atoms held, in a cell of 1.01 nm² by 22.5 Å, with a dipole correction. Its k-mesh is 2×2 shifted for structures and 3×3 shifted for energies, which are extrapolated from a Gaussian smearing of 0.2 eV. Each energy had a search for lower electronic states. rev-vdW-DF2's also tested for a magnet, and the other methods have spin only where it found one. Wavenumbers are with the slab held still, so by the reduced mass the stretch of a bond to one of its atoms is too low, by up to about half where that atom is much the lighter. Reactants and products are each at their lowest found, and apart, from runs that aren't among those timed here. Atoms count as bonded within 1.22 times the sum of their covalent radii plus 0.1 Å, and hollows of different stacking aren't told apart.", "search": "The learned potential PET-MAD began 18 scans and 40 guesses with the bonds half made, and refined the lowest, which it also tried at 24 other places. Another learned potential climbed from 32 copies of the lowest tops. DFT tried 2 of the lowest paths, and a lower one may exist. Moves between sites and conformers are taken to be faster than the step. One calculator jumped between all these structures, which is the likely cause of any warning on its trajectory's energy.", "known_errors": ["Against 15 barriers of small molecules on Ru, Rh, Ir and NiAl, derived from measurements (three are those of functionals that match molecular beams, one of them RPBE), the mean absolute error was 0.41 eV (46% of the mean size) in rev-vdW-DF2, 0.50 (55%) in r²SCAN+rVV10, 0.35 (39%) in optB88-vdW and 0.16 (18%) in RPBE. On average rev-vdW-DF2 put the 7 from the gas 0.56 eV (77%) too low, the 5 splittings on the surface 0.29 eV (31%) too low and the 3 recombinations 0.28 eV (22%) too high. In rev-vdW-DF2, 29 differences between them of over 0.2 eV (0.87 on average) were 58% off, and 86% had the right sign. So rev-vdW-DF2 missed our pass mark (0.2 eV and 25%, with differences under 50% off and 85% right in sign). RPBE met it. Trends between faces are barely tested. No measured case had a halogen, a precursor or a large ligand, or was on Mo or a silicide.", "A random 162 steps were searched again on PET-MAD alone, about three times as hard and from another seed. In rev-vdW-DF2 its top was over 0.1 eV lower (about 14% of a typical barrier) in 24, and that much higher in 11. Only 10 of the lower ones were converged saddles that lead to the products, and those were at most 0.5 eV lower.", "As a test of the program alone, VASP made r²SCAN+rVV10 single points on the same structures for 1099 steps of smaller fragments without spin. Its barriers differed from our DFT code's by a mean 0.004 eV (0.6% of their mean size), and by at most 0.03."], "outcome": "The top is a saddle that was converged on DFT's forces, with a negative curvature along its mode. DFT relaxations from its two sides gave the structures before and after it. Those could stop at 0.05 eV/Å, so either may be a shelf and no true minimum.", "top_above_the_reactants_eV": {"rev-vdW-DF2": 0.71, "r²SCAN+rVV10": 0.68, "optB88-vdW": 0.8, "RPBE": 0.91, "range": "0.23 eV, 30% of their mean size (0.12 eV without RPBE)"}, "reaction_energy_eV": {"rev-vdW-DF2": 0.07, "r²SCAN+rVV10": 0.0, "optB88-vdW": 0.15, "RPBE": 0.3, "range": "0.30 eV, 231% of their mean size (0.15 eV without RPBE)", "signs": "too near zero to tell"}, "rates": {"about": "By transition-state theory, at kT/h over the highest in free energy of the top and the two sides, with no tunnelling, diffusion or count of equivalent paths. Where two fragments meet, a constant is per site, and is to be multiplied by both coverages. The adsorbate's atoms vibrate harmonically on a rigid slab, with imaginary modes and those under 50 cm⁻¹ raised to that, which understates the entropy of what is loosely bound.", "°C": [200, 300, 400], "forward": {"rev-vdW-DF2_zero_point_change_to_the_top_eV": -0.14, "rev-vdW-DF2_prefactor_over_the_top_at_300_°C_per_s": "2.5e+12", "log10_rate_constant_per_s": {"rev-vdW-DF2": [6.3, 7.4, 8.2], "r²SCAN+rVV10": [6.6, 7.7, 8.4], "optB88-vdW": [5.3, 6.6, 7.5], "RPBE": [4.2, 5.6, 6.7], "range": [2.4, 2.1, 1.7], "range_without_RPBE": [1.3, 1.1, 0.9]}}, "backward": {"rev-vdW-DF2_zero_point_change_to_the_top_eV": 0.0, "rev-vdW-DF2_prefactor_over_the_top_at_300_°C_per_s": "1.5e+13", "log10_rate_constant_per_s": {"rev-vdW-DF2": [6.2, 7.5, 8.4], "r²SCAN+rVV10": [5.8, 7.2, 8.1], "optB88-vdW": [6.1, 7.4, 8.3], "RPBE": [6.5, 7.7, 8.6], "range": [0.7, 0.5, 0.5], "range_without_RPBE": [0.4, 0.3, 0.3]}}}, "in_rev-vdW-DF2": {"apart": {"CH3CHC*": "C to 3 Rh; C to 1 Rh", "CH2CHC*": "C to 3 Rh; C to 1 Rh (×2)", "H*": "H to 3 Rh"}, "along_the_path": {"before": {"eV_against_the_top_on_the_structures_mesh": -0.7, "parting_C4–H5_Å": 1.1, "bonded": "C to 3 Rh; C to 1 Rh"}, "top": {"eV_against_the_top_on_the_structures_mesh": 0.0, "parting_C4–H5_Å": 1.55, "bonded": "C to 3 Rh; C to 1 Rh (×2); H to 1 Rh"}, "after": {"eV_against_the_top_on_the_structures_mesh": -0.64, "parting_C4–H5_Å": 2.67, "bonded": "C to 3 Rh; C to 1 Rh (×2); H to 3 Rh"}}, "at_the_top": {"bonds_to_the_slab_Å": {"C1–Rh(s)": [1.96, 1.98, 2.04], "C2–Rh(s)": [2.19], "C4–Rh(s)": [2.28], "H5–Rh(s)": [1.61]}, "own_bonds_Å": {"C1–C2": 1.43, "C2–H3": 1.1, "C2–C4": 1.49, "C4–H6": 1.1, "C4–H7": 1.1}, "bader_charge_e": -0.29, "bader_charges_e": {"C1": -0.34, "C2": -0.05, "H3": 0.06, "C4": -0.09, "H5": 0.03, "H6": 0.04, "H7": 0.06}, "work_function_eV": {"clean": 5.43, "with_it": 4.85}, "d_band_centre_of_the_bonded_atoms_when_clean_eV": -1.77, "largest_move_of_a_slab_atom_Å": 0.21, "wavenumbers_cm-1": "858i 146 224 259 332 371 493 504 568 746 796 966 1049 1130 1153 1311 1386 1931 2958 3016 3028", "structure_Å": "C1 0.00 0.00 1.24; C2 -1.13 -0.20 2.09; H3 -1.17 -1.06 2.77; C4 -2.07 0.93 2.34; H5 -3.42 1.17 1.61; H6 -2.77 0.69 3.15; H7 -1.59 1.90 2.53; Rh(s) -1.37 -0.91 0.04; Rh(s) 1.39 -0.89 0.15; Rh(s) 0.05 1.54 0.02; Rh(s) -2.67 1.44 0.20"}}, "run_times": ["a search for a fragment's poses with the learned potential PET-MAD (71 atoms): 335 s on 16 vCPUs (AMD EPYC).", "a search for a step's saddles with the learned potential PET-MAD (71 atoms): 900 s on 16 vCPUs (AMD EPYC).", "rev-vdW-DF2 search for a saddle and its ends in our DFT code, with the learned potential PET-MAD choosing the steps (71 atoms): 451 s on 16 vCPUs (AMD EPYC).", "rev-vdW-DF2 relaxation of a slab in our DFT code (64 atoms): 27 s on 16 vCPUs (AMD EPYC).", "rev-vdW-DF2 single point on a slab in our DFT code, with a search for lower electronic states, 3 runs (64 to 71 atoms): 21 to 284 s each on 16 vCPUs (AMD EPYC).", "r²SCAN+rVV10 single point on a slab in our DFT code, with a search for lower electronic states, 2 runs (64 to 71 atoms): 103 to 122 s each on 16 vCPUs (AMD EPYC).", "optB88-vdW single point on a slab in our DFT code, with a search for lower electronic states, 2 runs (64 to 71 atoms): 43 s each on 16 vCPUs (AMD EPYC).", "RPBE single point on a slab in our DFT code, with a search for lower electronic states, 2 runs (64 to 71 atoms): 26 to 51 s each on 16 vCPUs (AMD EPYC).", "searches for saddles and their ends with a learned potential, and not DFT (71 atoms): 21 s on one shared H100.", "rev-vdW-DF2 force constants of an adsorbate by finite differences in our DFT code, 2 runs (71 atoms): 210 to 260 s each on 16 vCPUs (AMD EPYC)."]}